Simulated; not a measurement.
{"formula": "Sc2MgAu", "space_group": "P4/mmm", "property": "electric field gradients and quadrupole couplings", "method": {"name": "r²SCAN", "program": "dft", "known_error": "These runs use's own PAW data, which differ from the ground state's."}, "notes": ["The gradients are for atoms at rest. Vzz is the tensor's principal value of largest size. A coupling is the size of eQVzz/h, for the isotope's tabulated quadrupole moment Q (Stone, IAEA, INDC(NDS)-0833, 2021).", "Spin–orbit coupling is left out, which can move the gradients at and beside Au. In our tests it moved some heavy elements' by next to nothing, and Bi's in Bi₂Se₃ by over half."], "caution": "Some of these results are doubtful; see the notes after them.", "values": {"sites": {"Sc": {"Vzz_1e21_V_per_m2": 0.78, "asymmetry": 0.0, "isotope": "45Sc", "quadrupole_coupling_size_MHz": 4.16, "highest_NQR_line_MHz": 0.892}, "Mg": {"Vzz_1e21_V_per_m2": 1.08, "asymmetry": 0.0, "isotope": "25Mg", "quadrupole_coupling_size_MHz": 5.21, "highest_NQR_line_MHz": 1.56}, "Au": {"Vzz_1e21_V_per_m2": -14.5, "asymmetry": 0.0, "Vzz_axis": "along c", "isotope": "197Au", "quadrupole_coupling_size_MHz": 191, "highest_NQR_line_MHz": 95.6}}}, "structure": {"cell": {"a": 3.502, "c": 6.828}, "sites": [["Sc", "2g", 0, 0, 0.2679], ["Mg", "1c", 0.5, 0.5, 0], ["Au", "1d", 0.5, 0.5, 0.5]], "relaxed_in": "r²SCAN", "starting_structure": "a calculated one from the Alexandria database"}, "ground_state": {"method": "r²SCAN", "program": "dft", "energy_above_hull_meV_per_atom": 73, "magnetic_order": "none"}, "notes_on_the_results": {"notes": ["By Löwdin's projections in the DFT code, Au's d orbitals hold 9.59 electrons, and dxy + dx²−y² − (dxz + dyz)/2 − dz² is +0.01, with z along the axis of Vzz. These counts move charge from anions to cations, so they compare only between sites with like neighbours, and to about 0.03 electron. A positive imbalance makes Vzz more positive, but uneven p orbitals, which aren't counted, often outweigh it.", "The gradient at Au is less sure than the known error says. Those of linear gold(I) were 11 to 38% too small, and those of square-planar gold(III) up to 1.9 mm/s off, most of all where the measured one is near zero.", "At Sc and Mg, a coarser mesh of k-points may change the gradient by up to a quarter, or by 0.04 × 10²¹ V/m² where it is small."]}, "run_times": {"this_property": ["r²SCAN single point with electric field gradients (4 atoms, 11,638 k-points): 1.8 min on 4 vCPUs (Intel Xeon).", "r²SCAN single point with electric field gradients on a coarser k-mesh as a check (4 atoms, 4,624 k-points): 48 s on 4 vCPUs (Intel Xeon).", "r²SCAN single point (4 atoms, 2,560 k-points): 20 s on 4 vCPUs (Intel Xeon).", "Together these used 12 vCPU-minutes."]}}